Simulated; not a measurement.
{"formula": "Ag2TeS3", "space_group": "Cc", "property": "point defect", "of": {"defect": "Ag on Te's site"}, "method": {"name": "HSE06 supercell at one k-point, with the atoms held where r²SCAN left them after a search in PBEsol, and corrected for its size, with a higher spin's energy counted from its closed shell's by a second code", "program": "VASP 6.6.1, with our DFT code for the band gap and the permittivities, our DFT code for the energy of a higher spin against its closed shell, and pydefect 0.10.1 for the correction", "known_error": "This sort of defect wasn't checked systematically, but donors' levels deeper than 0.1 eV were 0.3 eV from measured ones on average, and anion vacancies' 0.5 eV. None of those checks against measurement had a state whose energy was counted from its closed shell's by a second code, as one is here."}, "notes": ["Charges from +3 to −3 were calculated, in a supercell of 48 atoms whose images lie 11.4 Å apart. There, at one mean-value k-point, away from Γ, VASP relaxed 29 defect structures with PBEsol, and then, with r²SCAN, the best at each charge that the defect held. A relaxation stops, often at its first step in the second functional, once it is predicted to gain under 4 meV more in the first or 8 meV in the second, and that gain is counted. One that runs out of steps may have up to 50 meV left. The size correction (after Kumagai and Oba) uses a static permittivity of 10.0 to 14.6 by axis.", "The remaining notes are on the crystal's structure and ground state.", "r²SCAN puts Cu's and Ag's filled d levels too high, so such a compound's gap is typically 0.6 to 1.1 eV too narrow, and can close."], "caution": "Some of these results are doubtful; see the notes after them.", "structure": {"cell": {"a": 6.832, "b": 11.562, "c": 7.987, "beta": 115.79}, "sites": [["Ag", "4a", 0, 0.0499, 0], ["Ag", "4a", 0.004, 0.2808, 0.455], ["Te", "4a", 0.0149, 0.3954, 0.9857], ["S", "4a", 0.2308, 0.2287, 0.1007], ["S", "4a", 0.2598, 0.4601, 0.6801], ["S", "4a", 0.281, 0.128, 0.6375]], "relaxed_in": "r²SCAN", "starting_structure": "a measured one from the Crystallography Open Database"}, "values": {"host_band_gap_eV": 2.27, "stable_charges": null, "transition_levels": [{"charges": "+2/+1", "above_valence_band_eV": null, "below_conduction_band_eV": null}, {"charges": "+1/0", "above_valence_band_eV": null, "below_conduction_band_eV": null}, {"charges": "0/-1", "above_valence_band_eV": null, "below_conduction_band_eV": null}, {"charges": "-1/-2", "above_valence_band_eV": 1.58, "below_conduction_band_eV": 0.69}, {"charges": "-2/-3", "above_valence_band_eV": 1.6, "below_conduction_band_eV": 0.67}]}, "ground_state": {"method": "r²SCAN", "program": "our DFT code", "energy_above_hull_meV_per_atom": 0, "magnetic_order": "none"}, "notes_on_the_results": {"notes": ["VASP then ran HSE06 on seven of the defect's structures and on the perfect cell, with the atoms held. Those are the states that were stable in r²SCAN or might become so, with any other spin that lay lowest in PBEsol but that neither of the two could hold, and the hybrid hasn't tested any other charge. The valence-band top is the perfect cell's highest level, moved by r²SCAN's step from its k-point to the true top, and the gap of 2.3 eV is HSE06's by our DFT code. These values leave out spin–orbit coupling, which narrows the ground state's gap by 0.04 eV.", "The level (−1/−2) lies 1.58 eV above the valence-band top and 0.69 eV below the conduction-band bottom. (−2/−3) lies 1.60 eV above the valence-band top and 0.67 eV below the conduction-band bottom.", "At a charge of −3, it has 3 S at 2.42 to 2.57 Å and 1 Ag at 2.89 Å, where Te had 3 S at 2.36 to 2.40 Å, and lies 1.2 Å off the site, and one S atom has moved 0.8 Å away from the defect's site. At a charge of −2, with one unpaired electron and 64% of the atoms' spin on two S and one Ag, it has 3 S at 2.36 to 2.47 Å, where Te had 3 S at 2.36 to 2.40 Å, and lies 1.1 Å off the site. At a charge of −1, it has 3 S at 2.46 to 2.64 Å and 2 Ag at 2.86 to 3.00 Å, where Te had 3 S at 2.36 to 2.40 Å (of which 1 S is now 3.26 Å away), and lies 1.2 Å off the site, and one S atom has moved 1.6 Å towards the defect's site, and two S have formed a bond of 2.09 Å. At a charge of 0, with one unpaired electron and 55% of the atoms' spin on two S, it has 3 S at 2.39 to 2.60 Å and 1 Ag at 2.81 Å, where Te had 3 S at 2.36 to 2.40 Å (of which 1 S is now 3.16 Å away), and lies 1.3 Å off the site, and one S atom has moved 1.7 Å towards the defect's site, and two S have formed a bond of 2.07 Å. At a charge of +1, with two unpaired electrons and 55% of the atoms' spin on three S, it has 3 S at 2.38 to 2.56 Å and 1 Ag at 2.77 Å, where Te had 3 S at 2.36 to 2.40 Å (of which 1 S is now 3.22 Å away), and lies 1.4 Å off the site, and one S atom has moved 1.9 Å towards the defect's site, and two S have formed a bond of 2.02 Å.", "Where a closed shell's last filled and first empty orbitals lay close in energy and were at least partly localised, our DFT code relaxed it in r²SCAN both without spin and as a triplet. For the charge of +1, where they lay 0.24 eV apart, the triplet was then relaxed in VASP too, and there it lies no higher or lower than the closed shell. So the spin at +1 is unsure in r²SCAN. Our DFT code then ran HSE06 on both spins, each held at its own structure in r²SCAN. The higher spin's energy is VASP's for the closed shell plus our DFT code's difference, and its atoms' spins are our DFT code's, by Hirshfeld's partition. In HSE06 the triplet at +1 is 0.12 eV lower than the closed shell, and takes its place. That is too near for HSE06 to settle the spin. No state with opposed spins and no net moment was sought.", "At a charge of +2, HSE06 leaves a force of 0.8 eV/Å, net of any in the perfect cell, on an atom, so that state might gain up to some tenths of an eV by relaxing.", "At a charge of −1 at least one starting structure didn't settle, or rearranged the whole cell, and is left out. Where Ag has a partly filled d or f shell, its levels are less sure, since its structures and spins come from semilocal functionals, and a hybrid too can misplace such a shell.", "Each charge's spin was chosen at a k-point that splits degenerate levels, and in PBEsol unless another came close there or a triplet was run as above, so a higher one may be the true one. Only the nearest neighbours are listed, so longer bonds may be left out.", "The charge −2 is stable by only 0.01 eV, which is within this method's error, so it may not be stable at all.", "With two or more holes, this defect may have a lower structure than the search found, since the atoms around it can then bond or move in more ways than were tried. So the values that this is likeliest to change aren't given, and the others are for the structures that were found."]}, "run_times": {"this_property": ["Our DFT code, r²SCAN single point (12 atoms, 36 k-points): 12 s on 4 vCPUs (Intel Xeon).", "Our DFT code, HSE06 single point with band energies (12 atoms, 36 k-points, bands at 3 k-points): 1.9 min on 16 vCPUs (Intel Xeon).", "Our DFT code, r²SCAN single point with band energies (12 atoms, 84 k-points, bands at 4 k-points): 25 s on 4 vCPUs (Intel Xeon).", "Our DFT code, r²SCAN DFPT Γ-point phonons, permittivity and Born charges with their ground state (12 atoms, 63 k-points, further k-points of its own for the field's response): 84 s on 16 vCPUs (AMD EPYC).", "pydefect, finite-size charge corrections, 50 runs: 2 to 5 s each on 4 vCPUs, summing to 2.4 min.", "Our DFT code, r²SCAN relaxation of a supercell's atoms, to compare its spins, 2 runs (48 atoms, 1 k-point): 49 s (3 steps) and 3.0 min (spin-polarised, 6 steps) on 4 vCPUs (Intel Xeon).", "Our DFT code, HSE06 single point of a supercell, to compare its spins, 2 runs (48 atoms, 1 k-point): 2.3 min and 4.7 min (spin-polarised) on 4 vCPUs (Intel Xeon).", "Its runs, timed or not, include those on the perfect crystal, and the semilocal search for the defect's structures."]}}